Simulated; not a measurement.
{"formula": "ScGeMoO6", "space_group": "P4_2nm", "property": "refractive index and optical absorption", "method": {"name": "r²SCAN+U by independent particles, moved to HSE06's gap, without excitons, local fields, phonons or spin–orbit coupling", "program": "dft", "known_error": "We have no test on magnets, and in our tests on 54 other crystals with direct gaps over 1.2 eV, it missed the refractive index measured below the gap by 3% on average."}, "notes": ["Those differ slightly, which adds to the error of any difference between the runs, and can by itself fail a check.", "In a magnet one shift for all transitions is crude, and those within an ion's own shell, which colour many such crystals, are missing.", "The onsets share the error of HSE06's gap. In our one test on a magnet of a 4d or 5d metal HSE06's gap was about 2 eV wider than the measured one, and in 44 magnetic insulators of 3d metals it missed by 0.7 eV on average.", "Coordinates of k are in the reciprocal axes of the conventional cell.", "The remaining notes are on the crystal's structure and ground state.", "The gap in r²SCAN+U may be too narrow, but a U on Mo or W can also open a gap in a crystal that is really a metal.", "r²SCAN+U can choose the wrong magnetic order, or give one to a crystal that really has none.", "A U can give moments to a compound with one d electron that really has none, as it does the metal SrVO₃, and VO₂, whose ions really pair."], "caution": "Some of these results are doubtful; see the notes after them.", "values": {"refractive_index_at_long_wavelengths": 2.34, "electronic_permittivity": 5.46, "refractive_index_at_589_nm": 2.49, "refractive_index_at_589_nm_by_polarisation": {"across c": 2.46, "along c": 2.54}, "birefringence_at_long_wavelengths": 0.083, "birefringence_at_589_nm": 0.075, "abbe_number": null, "onset_of_direct_absorption_at_1_per_μm_eV": 2.49, "onset_above_band_gap_eV": 0.09, "onset_of_direct_absorption_at_10_per_μm_eV": 3.43, "direct_absorption_at_589_nm_per_μm": 0, "efficiency_of_an_ideal_solar_cell_0.5_μm_thick_by_direct_absorption_percent": 11.0}, "structure": {"cell": {"a": 4.59, "c": 9.198}, "sites": [["Sc", "2a", 0, 0, 0], ["Ge", "2a", 0, 0, 0.3373], ["Mo", "2a", 0, 0, 0.6687], ["O", "4c", 0.1839, 0.1839, 0.4988], ["O", "4c", 0.2036, 0.2036, 0.1845], ["O", "4c", 0.2101, 0.2101, 0.8319]], "relaxed_in": "r²SCAN+U (U = 2.7 eV on Mo)", "starting_structure": "a calculated one from the Alexandria database"}, "ground_state": {"method": "r²SCAN+U", "program": "dft", "energy_above_hull_meV_per_atom": 51, "magnetic_order": "antiferromagnetic"}, "notes_on_the_results": {"notes": ["Every transition is moved up by 0.34 eV, which makes the least direct gap 2.41 eV, as in HSE06. That is also its band gap, to within 0.02 eV.", "The transition across r²SCAN+U's least direct gap, at a point near k = (0.5, 0.07, 0.5), is weak: its Kane energy 2|p|²/m is 0.03 eV, as a mean over polarisations (0.04 across c and 0.00 along c). The first transition at that point whose mean Kane energy is 1 eV or more lies 1.49 eV higher.", "Some polarisation reaches 1 per μm at 2.46 eV, and at 2.99 eV all of them do, a spread of 0.54 eV. By axis, it is first reached at 2.46 eV across c and 2.99 eV along c. In between, the strongest absorption falls back to 1.2 per μm, at 2.91 eV.", "Up to 9 eV, the mean ε₂, smoothed, has peaks of 0.35 at 2.6 eV and 6.1 at 4.3 eV.", "The mean index rises by 0.1804 from 656 to 486 nm, for an Abbe number of 8.3, which doesn't count, since the crystal absorbs at or near those wavelengths.", "Sunlight (AM1.5G) offers 7.5 mA/cm² above the band gap of 2.40 eV, of which a film 500 nm thick on a mirror, with no reflection at its front, absorbs 5.7. With only the radiative loss of a perfect absorber with that gap, a film's efficiency would be 11.0%.", "HSE06 can hold up moments and open a false gap in a compound of a 4d or 5d metal that is really a metal, as many ruthenates and molybdates are."]}, "run_times": {"this_property": ["HSE06 single point with band energies (18 atoms, 75 k-points, bands at 8 k-points, spin-polarised): 1.8 min on 16 vCPUs (AMD EPYC).", "PBEsol+U single point, 2 runs (18 atoms, 16 k-points, spin-polarised): 7 to 12 s each on 4 vCPUs (AMD EPYC).", "PBEsol+U search for the lowest filling of the orbitals (18 atoms, 16 k-points, spin-polarised, light settings): 52 s on 4 vCPUs (AMD EPYC).", "HSE06 single point with band energies (18 atoms, 75 k-points, bands at 9 k-points, spin-polarised): 5.2 min on 16 vCPUs (AMD EPYC).", "r²SCAN+U single point with independent-particle optics, 2 runs (18 atoms, 192 k-points, spin-polarised): 39 s (1 k-point for the optics, 45 empty bands) and 14 min (67 empty bands) on 16 vCPUs (AMD EPYC).", "Together these used 5.8 vCPU-hours."]}}